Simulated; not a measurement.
{"film": "amorphous Ga–Zn oxide (Ga:Zn = 5:1)", "defect": "none", "method": "Plane-wave PAW DFT in VASP 6.6.1, with the potentials In_d, Ga_d_GW, Zn, O and H, at 450 eV, in a periodic amorphous cell of about 72 metal atoms, made self-consistent at the one k-point (¼, ¼, ¼). Each run begins with a rough one in PBEsol, which in a charged cell gives a BRMIX warning, as it starts from neutral atoms. Every run is a single point at a structure that r²SCAN relaxed in our DFT code, in a cell that a learned potential had quenched. r²SCAN and LAK are meta-GGAs, and HSE06 is a screened hybrid. A shift is a core electron's binding energy, as XPS sees it, less its element's mean in the perfect cell. An initial-state shift has no hole, and is that of the depth of r²SCAN's 1s level, for the metals too. A shift with the hole comes from the cost in total energy of taking an electron from one atom's O 1s, In 3d, Ga 2p or Zn 2p shell and out of the cell, while the valence electrons relax, without spin, and the atoms and the other core electrons are held. That cost less the 1s level's depth is set against its mean over eight O, or two atoms of that metal, drawn at random from the perfect cell, and the difference is added to the initial-state shift. So a cell's drawn atoms of one element have the same mean shift in every method, and the methods' agreement on the metals is partly by construction. The crystals were relaxed in r²SCAN in VASP, and then run likewise. In, Ga and Zn count as bonded to O within 2.65, 2.35 and 2.5 Å, and to H within 2.45, 2.2 and 2.25, and H to O within 1.3.", "film's_making": "The film is modelled by 8 cubic, periodic and stoichiometric cells of 174 atoms, with no surface and no hydrogen of their own. A learned potential cooled each from a melt, at 10 K/ps from 1,900 to 700 K, at no pressure. r²SCAN relaxed the cells to zero pressure, though a cube keeps a shear stress of about 1 GPa, and aged them: it put a vacancy (neutral, and +2) or a proton at each O, or a hydride beside each metal atom, relaxed, undid that and relaxed again, and kept any form that was over 0.04 eV lower with no O–O or metal–metal bond. A wider search can still find lower ones. A sputtered or ALD film isn't made so, and its structure may differ.", "known_errors": "An initial-state shift can have the wrong sign beside a defect: in our first 450 or so defects, r²SCAN's hole added 0.4 to 1.0 eV at a hydroxyl, and took 0.3 to 1.0 eV from a metal with trapped electrons, 0.2 ± 0.1 from a hydride's metal and 0.1 ± 0.2 from an O beside a vacancy. Beside a charged defect that was alone, with no free carriers, the shifts would be roughly 0.2 eV higher for each positive charge and lower for each negative one, which can be 100% of them, and that isn't added. The few drawn atoms leave the zero of the shifts with a hole unsure by about 0.04 eV, or 8% of a shift of 0.5 eV. In five defects' cells, a cutoff of 600 eV or four k-points moved r²SCAN's shifts by at most 0.01 eV, or 2% of their mean size. Between gases, such shifts were within about 5% of those of PySCF with all electrons, though each metal had only two or three gases. No larger cell was tried, and no second code has repeated a film.", "lab_check": "Against hydroxyls' measured O 1s shifts in eight crystalline hydroxides and oxyhydroxides, r²SCAN's were 14% (0.16 eV) off on average, mostly too small, which passes our bar of 25%. LAK's and HSE06's were 12% off. In amorphous InGaZnO₄, ZnGa₂O₄ and ZnAl₂O₄, seven separations of O 1s from a metal's line, less the same in that metal's own oxide, were 92% (0.23 eV) off in r²SCAN, which misses that bar, though the sources themselves scatter by 0.1 to 0.3 eV. The shifts of metal–metal bonds in GaSe and InSe had the right sign and were 33% too small, but are too few for a test. No shift at a vacancy or a hydride was checked.", "series": "XPS shifts: perfect cells of amorphous Ga–Zn oxide (Ga:Zn = 5:1)", "cell": {"name": "cell 4", "atoms": "Ga60 Zn12 O102", "side_Å": 12.78, "film's_density_g/cm³": 5.2}, "atoms": [{"line": "Ga 2p of atom 23", "neighbours": "O at 1.82, 1.82, 1.82 and 1.91 Å; nearest metal Ga at 3.02 Å", "initial-state_shift_in_r²SCAN_eV": 0.08, "shift_with_the_hole_eV": {"r²SCAN": 0.1, "LAK": 0.08, "HSE06": 0.11}}, {"line": "Ga 2p of atom 55", "neighbours": "O at 1.87, 1.88, 1.91, 1.92 and 2.03 Å; nearest metal Ga at 2.81 Å", "initial-state_shift_in_r²SCAN_eV": -0.26, "shift_with_the_hole_eV": {"r²SCAN": -0.28, "LAK": -0.26, "HSE06": -0.29}}, {"line": "Zn 2p of atom 64", "neighbours": "O at 1.93, 2.00, 2.03 and 2.07 Å; nearest metal Ga at 2.83 Å", "initial-state_shift_in_r²SCAN_eV": 0.08, "shift_with_the_hole_eV": {"r²SCAN": 0.11, "LAK": 0.1, "HSE06": 0.13}}, {"line": "Zn 2p of atom 71", "neighbours": "O at 1.93, 1.97, 2.03 and 2.05 Å; nearest metal Ga at 3.04 Å", "initial-state_shift_in_r²SCAN_eV": -0.33, "shift_with_the_hole_eV": {"r²SCAN": -0.36, "LAK": -0.35, "HSE06": -0.37}}, {"line": "O 1s of atom 87", "neighbours_(and_how_many_O_each_metal_has)": "Ga at 1.83 Å (4 O), Ga at 1.87 Å (5 O), Ga at 1.88 Å (4 O)", "initial-state_shift_in_r²SCAN_eV": 0.28, "shift_with_the_hole_eV": {"r²SCAN": 0.42, "LAK": 0.44, "HSE06": 0.45}}, {"line": "O 1s of atom 89", "neighbours_(and_how_many_O_each_metal_has)": "Ga at 1.84 Å (4 O), Ga at 1.86 Å (4 O), Zn at 1.99 Å (4 O)", "initial-state_shift_in_r²SCAN_eV": 0.22, "shift_with_the_hole_eV": {"r²SCAN": 0.24, "LAK": 0.25, "HSE06": 0.25}}, {"line": "O 1s of atom 92", "neighbours_(and_how_many_O_each_metal_has)": "Ga at 1.85 Å (4 O), Ga at 1.91 Å (5 O), Ga at 2.00 Å (5 O)", "initial-state_shift_in_r²SCAN_eV": -0.2, "shift_with_the_hole_eV": {"r²SCAN": -0.23, "LAK": -0.25, "HSE06": -0.23}}, {"line": "O 1s of atom 102", "neighbours_(and_how_many_O_each_metal_has)": "Ga at 1.80 Å (4 O), Ga at 1.83 Å (5 O), Zn at 2.07 Å (4 O)", "initial-state_shift_in_r²SCAN_eV": -0.18, "shift_with_the_hole_eV": {"r²SCAN": -0.15, "LAK": -0.15, "HSE06": -0.15}}, {"line": "O 1s of atom 123", "neighbours_(and_how_many_O_each_metal_has)": "Ga at 1.87 Å (5 O), Zn at 1.90 Å (3 O), Ga at 1.92 Å (6 O)", "initial-state_shift_in_r²SCAN_eV": -0.26, "shift_with_the_hole_eV": {"r²SCAN": -0.31, "LAK": -0.31, "HSE06": -0.34}}, {"line": "O 1s of atom 138", "neighbours_(and_how_many_O_each_metal_has)": "Ga at 1.84 Å (4 O), Ga at 1.93 Å (5 O), Zn at 1.97 Å (4 O)", "initial-state_shift_in_r²SCAN_eV": -0.25, "shift_with_the_hole_eV": {"r²SCAN": -0.33, "LAK": -0.31, "HSE06": -0.34}}, {"line": "O 1s of atom 143", "neighbours_(and_how_many_O_each_metal_has)": "Ga at 1.82 Å (4 O), Ga at 1.90 Å (4 O), Zn at 2.03 Å (4 O)", "initial-state_shift_in_r²SCAN_eV": 0.04, "shift_with_the_hole_eV": {"r²SCAN": 0.0, "LAK": 0.01, "HSE06": 0.01}}, {"line": "O 1s of atom 159", "neighbours_(and_how_many_O_each_metal_has)": "Ga at 1.82 Å (4 O), Zn at 1.91 Å (4 O), Ga at 1.92 Å (5 O)", "initial-state_shift_in_r²SCAN_eV": -0.43, "shift_with_the_hole_eV": {"r²SCAN": -0.43, "LAK": -0.46, "HSE06": -0.44}}], "initial-state_shifts_of_all_its_atoms_in_r²SCAN_eV": {"Ga": {"atoms": 60, "standard_deviation": 0.23, "least": -0.57, "most": 0.66, "mean_by_neighbours,_where_three_or_more_have_them": {"the 31 with 4 O": 0.02, "the 28 with 5 O": -0.01}}, "Zn": {"atoms": 12, "standard_deviation": 0.28, "least": -0.43, "most": 0.47, "mean_by_neighbours,_where_three_or_more_have_them": {"the 8 with 4 O": 0.0, "the 3 with 5 O": -0.15}}, "O": {"atoms": 102, "standard_deviation": 0.34, "least": -1.5, "most": 0.96, "mean_by_neighbours,_where_three_or_more_have_them": {"the 30 with Ga2Zn": -0.08, "the 4 with Ga2Zn2": 0.26, "the 54 with Ga3": 0.03, "the 8 with Ga3Zn": 0.1, "the 3 with Ga4": 0.56}}}, "mean_binding_energy_of_O_1s_less_a_metal_line's,_less_the_same_in_its_crystalline_oxide_eV": {"Ga 2p, against β-Ga₂O₃": {"r²SCAN": -0.1, "LAK": -0.07, "HSE06": -0.11}, "Zn 2p, against ZnO": {"r²SCAN": -0.2, "LAK": -0.18, "HSE06": -0.17}}, "mean_seconds_for_one_hole_on_16_vCPUs,_with_the_last_two_starting_from_r²SCAN's_orbitals": {"the start in PBEsol": 262, "r²SCAN": 350, "LAK": 343, "HSE06": 2750}, "run_times": ["r²SCAN ground state, with core levels and field gradients, in VASP (174 atoms): 527 s on 16 vCPUs (Intel Xeon).", "single points with a core hole in r²SCAN, then LAK, then HSE06, in VASP, 12 runs (174 atoms): 2,451 to 4,612 s each on 16 vCPUs (AMD EPYC, Intel Xeon).", "LAK ground state, with core levels and field gradients, in VASP (174 atoms): 899 s on 16 vCPUs (AMD EPYC).", "HSE06 ground state, with core levels and field gradients, in VASP (174 atoms): 3,444 s on 16 vCPUs (AMD EPYC)."]}